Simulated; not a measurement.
{"formula": "Mg2ScPN4", "space_group": "Pmn2_1", "property": "electronic permittivity and Born charges", "method": {"name": "HSE06 perturbation theory, with the ions held, on the structure from r²SCAN", "program": "dft", "known_error": "In our tests of HSE06 on 19 crystals without moments, the electronic permittivity was typically 2% from the measured one, and at worst 35% too low."}, "notes": ["The indices and the reflectance, at normal incidence, hold well below the gap and above the vibrations, and the polarisability is by Clausius and Mossotti's relation. A single permittivity is a mean over directions, and the single index and the reflectance follow from the mean electronic permittivity. The principal indices are listed lowest first, and the birefringence is their spread.", "Tensors have x along a and y in the plane of a and b, and a Born tensor is that of the atom at its site's listed position, with a row for each direction of the field. An element's sites are numbered in the structure's order.", "The structure's stability wasn't tested in HSE06.", "The remaining notes are on the crystal's structure and ground state.", "The gap in r²SCAN is typically 20 to 30% too narrow, by our tests."], "structure": {"cell": {"a": 6.576, "b": 5.624, "c": 5.061}, "sites": [["Mg", "4b", 0.2466, 0.1687, 0], ["Sc", "2a", 0, 0.3514, 0.4945], ["P", "2a", 0, 0.6761, 0.0139], ["N", "2a", 0, 0.3913, 0.9169], ["N", "2a", 0, 0.6855, 0.3401], ["N", "4b", 0.2111, 0.8102, 0.9113]], "relaxed_in": "r²SCAN", "starting_structure": "a calculated one from the Alexandria database"}, "values": {"electronic_permittivity": 4.45, "refractive_index": 2.11, "principal_refractive_indices": [2.062, 2.125, 2.143], "birefringence": 0.082, "reflectance_below_the_gap": 0.127, "electronic_polarisability_Å3_per_formula_unit": 12.0, "electronic_permittivity_tensor": [[4.52, 0, 0], [0, 4.25, 0], [0, 0, 4.59]], "born_charges_e": [{"site": "Mg", "mean": 1.93, "tensor": [[1.7, 0.08, -0.01], [0.06, 2.11, -0.01], [-0.01, -0.09, 1.98]]}, {"site": "Sc", "mean": 3.3, "tensor": [[3.54, 0, 0], [0, 2.76, -0.13], [0, -0.5, 3.62]]}, {"site": "P", "mean": 3.47, "tensor": [[4.18, 0, 0], [0, 2.78, -0.19], [0, 0.32, 3.45]]}, {"site": "N1", "mean": -2.65, "tensor": [[-1.99, 0, 0], [0, -2.75, -0.31], [0, -0.49, -3.21]]}, {"site": "N2", "mean": -2.57, "tensor": [[-1.98, 0, 0], [0, -2.35, 0.25], [0, 0.49, -3.39]]}, {"site": "N3", "mean": -2.7, "tensor": [[-3.57, -0.14, 0.14], [-0.27, -2.33, 0.28], [0.37, 0.14, -2.21]]}]}, "ground_state": {"method": "r²SCAN", "program": "dft", "energy_above_hull_meV_per_atom": 92, "magnetic_order": "none"}, "run_times": {"this_property": ["HSE06 single point (16 atoms, 3×3×3 k-mesh): 9 s on 16 vCPUs (Intel Xeon).", "HSE06 DFPT permittivity and Born charges with their ground state (16 atoms, 3×3×3 k-mesh, further k-points of its own for the field's response): 43 s on 16 vCPUs (Intel Xeon).", "Together these used 14 vCPU-minutes."]}}